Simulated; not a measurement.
{"formula": "CrMnIr6", "space_group": "P4/mmm", "property": "Mössbauer parameters", "of": {"nucleus": "193Ir"}, "method": {"name": "r²SCAN", "program": "dft", "known_error": "These runs use the DFT code's usual PAW data, as the ground state did."}, "notes": ["The hyperfine field rests on the calculated magnetic order, leaves out its orbital and dipolar parts, which can be as large, and isn't given as a value. It has hardly been tested at this nucleus, and may be several times off.", "Spin–orbit coupling is left out, which can move the gradients at and beside Ir. In our tests it moved some heavy elements' by next to nothing, and Bi's in Bi₂Se₃ by over half.", "The gradients are those of the magnetic state, whose order, uneven filling of the orbitals or slight distortion can give a site a gradient or an asymmetry that the structure's symmetry forbids.", "The remaining notes are on the crystal's structure and ground state.", "r²SCAN puts the magnetic metals Cr, Fe and Co too low in energy beside many of their compounds, so one that has been made can seem unstable, most of all where that element is among its competing phases.", "r²SCAN can give a metal moments that are too large, or that the real one lacks, and can choose the wrong order."], "values": {"sites": {"Ir1": {"isomer_shift_mm_per_s": 0.56, "quadrupole_splitting_mm_per_s": -0.76, "Vzz_1e21_V_per_m2": -4.85, "asymmetry": 0.27, "Vzz_axis": "along c", "contact_hyperfine_field_T": null}, "Ir2": {"isomer_shift_mm_per_s": 0.58, "quadrupole_splitting_mm_per_s": -0.75, "Vzz_1e21_V_per_m2": -4.87, "asymmetry": 0.01, "Vzz_axis": "at right angles to c", "contact_hyperfine_field_T": null}}, "mean_isomer_shift_mm_per_s": 0.57}, "structure": {"cell": {"a": 5.388, "c": 3.808}, "sites": [["Cr", "1a", 0, 0, 0], ["Mn", "1c", 0.5, 0.5, 0], ["Ir", "2f", 0, 0.5, 0], ["Ir", "4k", 0.2477, 0.2477, 0.5]], "relaxed_in": "r²SCAN", "starting_structure": "a calculated one from the Alexandria database"}, "ground_state": {"method": "r²SCAN", "program": "dft", "energy_above_hull_meV_per_atom": 5, "magnetic_order": "ferromagnetic"}, "notes_on_the_results": {"notes": ["The parameters are for atoms at rest. Velocities are for the γ ray of 73 keV. The splitting has the sign of eQVzz, for the ground level's tabulated quadrupole moment Q of +751 mb (Stone, IAEA, INDC(NDS)-0833, 2021). A site's number counts its element's sites in the structure's order.", "At Ir1 the calculation gives a contact hyperfine field of −62.1 T, counted as positive along the crystal's net spin moment.", "At Ir2 the calculation gives a contact hyperfine field of −57.1 T, counted as positive along the crystal's net spin moment.", "By Löwdin's projections in the DFT code, Ir1's d orbitals hold 7.89 electrons, and dxy + dx²−y² − (dxz + dyz)/2 − dz² is +0.06, with z along the axis of Vzz; Ir2's d orbitals hold 7.89 electrons, and dxy + dx²−y² − (dxz + dyz)/2 − dz² is +0.07, with z along the axis of Vzz. These counts move charge from anions to cations, so they compare only between sites with like neighbours, and to about 0.03 electron. A positive imbalance makes Vzz more positive, but uneven p orbitals, which aren't counted, often outweigh it.", "The isomer shift is against Ir metal, from the density at the nucleus by a straight line that is fitted to the measured shifts of 7 sites. So few sites make the known error itself unsure, and five of them are complex ions, which we calculated in salts of our own choice."]}, "run_times": {"this_property": ["r²SCAN single point with electric field gradients (8 atoms, 3,564 k-points, spin-polarised): 55 s on 16 vCPUs (Intel Xeon).", "r²SCAN single point with electric field gradients on a coarser k-mesh as a check (8 atoms, 1,584 k-points, spin-polarised): 3.4 min on 4 vCPUs (Intel Xeon).", "r²SCAN single point (8 atoms, 784 k-points, spin-polarised): 61 s on 4 vCPUs (AMD EPYC).", "Together these used 32 vCPU-minutes."]}}